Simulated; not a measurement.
{"formula": "RbCoF4", "space_group": "P-1", "property": "effective masses", "method": {"name": "r²SCAN+U without spin–orbit coupling or phonons, as the bare bands' conductivity masses, averaged over each edge's carriers at 300 K", "program": "The DFT code and BoltzTraP2 26.3.1"}, "notes": ["A carrier's mass is the harmonic mean over directions.", "The distance to the next band is the least at one k-point, among the states within 0.1 eV of the edge.", "The moments are held in their order, which a real crystal may have lost at 300 K. Another order, even of nearly the same energy, can halve or double a heavy mass.", "Values are capped at 50 mₑ. A heavier mass is only rough, and the interpolation's noise can make it far too light.", "These masses can depend strongly on the U, and with the same U two codes differed by a quarter in one of our tests. Real carriers in such a crystal may hop as small polarons, which are left out.", "The remaining notes are on the crystal's structure and ground state.", "In our tests on five chlorides and bromides, the gap in r²SCAN with a U was up to 1.5 eV too narrow. We have tested no fluoride, whose gap may be several eV too narrow.", "r²SCAN+U can choose the wrong magnetic order, or give one to a crystal that really has none."], "caution": "Some of these results are doubtful; see the notes after them.", "values": {"electron_mass_mₑ": "over 50", "electron_masses_by_direction_mₑ": {"at 5° from c": "over 50", "at 12° from the normal to the bc plane": "over 50", "at 6° from the normal to the ac plane": "over 50"}, "electron_density_of_states_mass_mₑ": 39, "effective_density_of_conduction_states_at_300_K_per_cm3": 6.1e+21, "distance_to_the_next_conduction_band_of_its_spin_eV": 0.01, "hole_mass_mₑ": "over 50", "hole_masses_by_direction_mₑ": {"at 8° from [1−10]": "over 50", "at 14° from [11−1]": "over 50", "at 13° from c": "over 50"}, "hole_density_of_states_mass_mₑ": 28, "effective_density_of_valence_states_at_300_K_per_cm3": 3.6e+21, "distance_to_the_next_valence_band_of_its_spin_eV": 0.03}, "structure": {"cell": {"a": 4.96, "b": 6.375, "c": 7.119, "alpha": 67.41, "beta": 68.62, "gamma": 87.91}, "sites": [["Rb", "2i", 0.2237, 0.325, 0.3464], ["Co", "2i", 0.317, 0.1082, 0.8674], ["F", "2i", 0.0084, 0.0441, 0.153], ["F", "2i", 0.2249, 0.4011, 0.7366], ["F", "2i", 0.4277, 0.7947, 0.0219], ["F", "2i", 0.4114, 0.8824, 0.3865]], "relaxed_in": "r²SCAN+U (U = 2.3 eV on Co)", "starting_structure": "a calculated one from the Alexandria database"}, "ground_state": {"method": "r²SCAN+U", "program": "dft", "energy_above_hull_meV_per_atom": 42, "magnetic_order": "antiferromagnetic"}, "notes_on_the_results": {"notes": ["Electrons: 350 mₑ at 5° from c, 2900 at 12° from the normal to the bc plane and 3900 at 6° from the normal to the ac plane, with a harmonic mean of 860. Their density-of-states mass, with all bands and valleys, is 39.0 mₑ. At the edge's own wavevector, the next band of its spin lies 0.02 eV higher. Among the states within 0.1 eV of the edge, that vertical distance falls to about 0.01 eV.", "Holes: 99 mₑ at 8° from [1−10], 260 at 14° from [11−1] and 460 at 13° from c, with a harmonic mean of 190. Their density-of-states mass, with all bands and valleys, is 27.6 mₑ. At the edge's own wavevector, the next band of its spin lies 0.06 eV lower. Among the states within 0.1 eV of the edge, that vertical distance falls to about 0.03 eV.", "The magnetic cell is twice as large as the crystal's primitive cell. That folds the bands, so the next band can be the same one, brought from another wavevector.", "The remaining notes are on the crystal's structure and ground state.", "The crystal lies 42 meV per atom above another structure of this formula, one built by analogy with a form of RbMnF₄, in space group Pbcm."], "on_the_method": {"known_error": "We have no test on magnets or on bands as narrow as its electrons' and holes', whose masses depend strongly on the functional and the U, and whose real carriers often hop as small polarons."}}, "run_times": {"this_property": ["r²SCAN+U single point with band energies, 5 runs (24 atoms, 120 k-points, spin-polarised): from 25 s (bands at 36 k-points) to 1.9 min (bands at 320 k-points) on 16 vCPUs, summing to 4.7 min.", "BoltzTraP2, band interpolation and Boltzmann transport (24 atoms, 18 bands, 76 irreducible k-points): 5 s on 4 vCPUs (AMD EPYC).", "Together these used 76 vCPU-minutes."]}}